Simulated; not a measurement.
{"formula": "BaAgAuZn", "space_group": "R3m", "property": "orbital make-up of the electronic states", "method": {"name": "r²SCAN, with Löwdin's projections of the states", "program": "our DFT code", "known_error": "In our tests on 61 crystals, our DFT code and VASP agreed within 0.05 eV on a centre and 1 point on a share nine times in ten, but another choice of orbitals often changes a share by 10 to 60% of itself, and typically moves a centre by 0.1 eV, or by 0.3 for an early metal's d and 0.7 for a metal's p."}, "notes": ["Our DFT code projects the states on free atoms' orbitals, made orthogonal by Löwdin's method, and our own script averages over energy, so counts and shares are approximate.", "A shell's centre is the mean energy of the middle 80% of its filled states, over all its element's atoms, and its marks are the means around their 10% and 90% points. Its count includes its share of the bonds, so a formally empty shell has one too.", "In our tests against measurement (in arXiv:1505.05245 and arXiv:2007.11150), r²SCAN put the d states of Zn and Cd 1.6 to 3.2 eV too high.", "Energies are from the Fermi level, and states are counted down to −12 eV, or −17 for Ba 5p and Zn 3d. A shell may have gaps between its marks, so its centre is a mean and needn't be a level. Weight in a distant band can pull a mark far out, and the centre too.", "Densities of states are of both spins, and are converged to about 5%, except beside narrow peaks and in dips. Those at the Fermi level are averaged over about 0.1 eV, so beside a steep edge they take in its tail.", "The empty d shell of Ba is projected on for the shares, and not for the counts.", "The d shell of Ba is wide enough to take in part of the neighbours' states, so its weight at the Fermi level can be too high.", "These states are calculated without spin–orbit coupling, which would split Au 5d and Ba 5p."], "caution": "Some of these results are doubtful; see the notes after them.", "values": {"filled_shells": {"Ba 5p": {"electrons_per_atom": 6.0, "centre_eV": -14.24, "lower_mark_eV": -14.4, "upper_mark_eV": -14.1}, "Ag 4d": {"electrons_per_atom": 9.9, "centre_eV": -5.19, "lower_mark_eV": -6.1, "upper_mark_eV": -4.1}, "Au 5d": {"electrons_per_atom": 9.8, "centre_eV": -4.81, "lower_mark_eV": -6.1, "upper_mark_eV": -4.0}, "Zn 3d": {"electrons_per_atom": 10.0, "centre_eV": -7.66, "lower_mark_eV": -7.9, "upper_mark_eV": -7.0}}, "states_at_the_fermi_level_per_eV_per_atom": 0.46, "mean_states_per_eV_per_atom_in_ranges_from_the_fermi_level": {"−1.5 to 0 eV": 0.32, "−0.3 to 0 eV": 0.34, "0 to 0.3 eV": 0.58, "0 to 1.5 eV": 0.66}, "shares_at_the_fermi_level_percent": {"Ba 5d": 36, "Au 5d": 3, "Ag 4d": 2, "the rest": 59}, "states_at_the_fermi_level_per_eV_per_atom_of_its_element": {"Ba 5d": 0.67, "Ag 4d": 0.033, "Au 5d": 0.055, "Zn 3d": 0.006}}, "structure": {"cell": {"a": 4.607, "c": 16.858}, "sites": [["Ba", "3a", 0, 0, 0], ["Ag", "3a", 0, 0, 0.1976], ["Au", "3a", 0, 0, 0.7993], ["Zn", "3a", 0, 0, 0.4945]], "relaxed_in": "r²SCAN", "starting_structure": "a calculated one from the Alexandria database"}, "ground_state": {"method": "r²SCAN", "program": "our DFT code", "energy_above_hull_meV_per_atom": 48, "magnetic_order": "none"}, "notes_on_the_results": {"notes": ["Within 1.5 eV of the Fermi level the density of states, per eV and atom and averaged over about 0.1 eV, is highest (0.92) at +0.80 eV. Within 1.5 eV of the Fermi level it is lowest (0.27) at −1.40 eV.", "The rest of the states lies in shells that aren't named, such as most elements' outer s, or in no orbital, as between the atoms. At the Fermi level it is so large that the named shells are a poor description. Most metals' empty p shells aren't projected on, so their neighbours' counts and shares take in part of that weight."]}, "run_times": {"this_property": ["Our DFT code, r²SCAN single point with density of states, 2 runs (4 atoms, 9×9×9 k-mesh, 17×17×17 k-mesh for the density of states): 18 to 19 s each on 16 vCPUs (AMD EPYC).", "Of these, the runs added for the analysis of the shells (methods run: r²SCAN) used 4.8 vCPU-minutes.", "Of these, the runs added for the analysis of the Fermi level (methods run: r²SCAN) used 5.1 vCPU-minutes.", "A calculation may also rest on runs that weren't added for it."]}}